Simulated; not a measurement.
{"formula": "BaAl4S7", "space_group": "Pmn2_1", "property": "infrared spectrum", "method": {"name": "r²SCAN, from the harmonic vibrations at Γ and the Born charges", "program": "dft", "known_error": "In our tests of r²SCAN on 200 measured infrared and Raman lines of 41 crystals, half of the frequencies were within 1.6% and nine in ten within 7%, soft ones worst, but no intensity was compared with a measurement."}, "notes": ["By symmetry, the optical modes are 17A2, seen in Raman spectra alone; and 18A1 + 16B1 + 18B2, seen in both Raman and infrared spectra.", "Only a few kinds of bond are examined in naming a mode's motion, so it may also stretch others.", "The lines are at their harmonic, transverse frequencies. Stability away from Γ wasn't calculated. Intensities are areas, averaged over directions and for a mole of the formula as it's written. A relative one has the largest as 100, and is null where symmetry forbids the line. Brackets give the direction of the field that is absorbed. Only the main shares of the kinetic energy are given.", "The remaining notes are on the crystal's structure and ground state.", "The gap in r²SCAN is typically 20 to 30% too narrow, by our tests."], "caution": "Some of these results are doubtful; see the notes after them.", "values": {"infrared_active_lines": 52, "strongest_line_cm-1": 424, "its_intensity_km_per_mol": 746, "total_intensity_km_per_mol": 5422, "highest_polar_longitudinal_frequency_cm-1": 554, "lines": [{"frequency_cm-1": 37, "symmetry": "B2 (∥ b)", "relative_intensity": 0, "raman_active": true, "kinetic_energy": "Ba 98%"}, {"frequency_cm-1": 41, "symmetry": "A1 (∥ c)", "relative_intensity": 3, "raman_active": true, "kinetic_energy": "Ba 88%"}, {"frequency_cm-1": 45, "symmetry": "B1 (∥ a)", "relative_intensity": 7, "raman_active": true, "kinetic_energy": "Ba 43%, S 38%, Al 19%"}, {"frequency_cm-1": 49, "symmetry": "A1 (∥ c)", "relative_intensity": 8, "raman_active": true, "kinetic_energy": "Ba 77%, S 16%"}, {"frequency_cm-1": 52, "symmetry": "A2", "relative_intensity": null, "raman_active": true, "kinetic_energy": "S 64%, Al 33%"}, {"frequency_cm-1": 56, "symmetry": "B2 (∥ b)", "relative_intensity": 9, "raman_active": true, "kinetic_energy": "Ba 67%, S 21%"}, {"frequency_cm-1": 60, "symmetry": "A2", "relative_intensity": null, "raman_active": true, "kinetic_energy": "Ba 88%"}, {"frequency_cm-1": 71, "symmetry": "B1 (∥ a)", "relative_intensity": 6, "raman_active": true, "kinetic_energy": "S 49%, Ba 27%, Al 24%"}, {"frequency_cm-1": 93, "symmetry": "A1 (∥ c)", "relative_intensity": 0, "raman_active": true, "kinetic_energy": "S 78%, Al 20%"}, {"frequency_cm-1": 98, "symmetry": "A2", "relative_intensity": null, "raman_active": true, "kinetic_energy": "S 79%, Al 20%"}, {"frequency_cm-1": 98, "symmetry": "B2 (∥ b)", "relative_intensity": 0, "raman_active": true, "kinetic_energy": "S 78%, Al 21%"}, {"frequency_cm-1": 103, "symmetry": "A2", "relative_intensity": null, "raman_active": true, "kinetic_energy": "S 71%, Al 24%"}, {"frequency_cm-1": 111, "symmetry": "B2 (∥ b)", "relative_intensity": 0, "raman_active": true, "kinetic_energy": "S 68%, Al 30%"}, {"frequency_cm-1": 113, "symmetry": "B1 (∥ a)", "relative_intensity": 2, "raman_active": true, "kinetic_energy": "S 92%"}, {"frequency_cm-1": 119, "symmetry": "B2 (∥ b)", "relative_intensity": 0, "raman_active": true, "kinetic_energy": "S 94%"}, {"frequency_cm-1": 122, "symmetry": "A1 (∥ c)", "relative_intensity": 1, "raman_active": true, "kinetic_energy": "S 88%"}, {"frequency_cm-1": 135, "symmetry": "A2", "relative_intensity": null, "raman_active": true, "kinetic_energy": "S 77%, Al 21%"}, {"frequency_cm-1": 137, "symmetry": "A1 (∥ c)", "relative_intensity": 6, "raman_active": true, "kinetic_energy": "S 78%, Al 21%"}, {"frequency_cm-1": 147, "symmetry": "B1 (∥ a)", "relative_intensity": 0, "raman_active": true, "kinetic_energy": "S 63%, Al 37%"}, {"frequency_cm-1": 154, "symmetry": "A2", "relative_intensity": null, "raman_active": true, "kinetic_energy": "S 62%, Al 38%"}, {"frequency_cm-1": 155, "symmetry": "A1 (∥ c)", "relative_intensity": 0, "raman_active": true, "kinetic_energy": "S 84%, Al 16%"}, {"frequency_cm-1": 160, "symmetry": "B1 (∥ a)", "relative_intensity": 0, "raman_active": true, "kinetic_energy": "S 90%"}, {"frequency_cm-1": 164, "symmetry": "B2 (∥ b)", "relative_intensity": 9, "raman_active": true, "kinetic_energy": "S 87%"}, {"frequency_cm-1": 170, "symmetry": "A1 (∥ c)", "relative_intensity": 4, "raman_active": true, "kinetic_energy": "S 72%, Al 28%"}, {"frequency_cm-1": 173, "symmetry": "B2 (∥ b)", "relative_intensity": 4, "raman_active": true, "kinetic_energy": "S 77%, Al 23%"}, {"frequency_cm-1": 178, "symmetry": "A2", "relative_intensity": null, "raman_active": true, "kinetic_energy": "S 72%, Al 28%"}, {"frequency_cm-1": 183, "symmetry": "B1 (∥ a)", "relative_intensity": 1, "raman_active": true, "kinetic_energy": "S 58%, Al 42%"}, {"frequency_cm-1": 195, "symmetry": "A1 (∥ c)", "relative_intensity": 9, "raman_active": true, "kinetic_energy": "S 74%, Al 26%"}, {"frequency_cm-1": 197, "symmetry": "A2", "relative_intensity": null, "raman_active": true, "kinetic_energy": "Al 51%, S 49%"}, {"frequency_cm-1": 198, "symmetry": "B2 (∥ b)", "relative_intensity": 6, "raman_active": true, "kinetic_energy": "S 81%, Al 19%"}, {"frequency_cm-1": 200, "symmetry": "A1 (∥ c)", "relative_intensity": 6, "raman_active": true, "kinetic_energy": "S 57%, Al 43%"}, {"frequency_cm-1": 212, "symmetry": "B1 (∥ a)", "relative_intensity": 5, "raman_active": true, "kinetic_energy": "S 68%, Al 32%"}, {"frequency_cm-1": 212, "symmetry": "B2 (∥ b)", "relative_intensity": 3, "raman_active": true, "kinetic_energy": "S 71%, Al 29%"}, {"frequency_cm-1": 217, "symmetry": "B1 (∥ a)", "relative_intensity": 0, "raman_active": true, "kinetic_energy": "S 57%, Al 43%"}, {"frequency_cm-1": 228, "symmetry": "A2", "relative_intensity": null, "raman_active": true, "kinetic_energy": "S 66%, Al 34%"}, {"frequency_cm-1": 228, "symmetry": "A1 (∥ c)", "relative_intensity": 0, "raman_active": true, "kinetic_energy": "S 63%, Al 37%"}, {"frequency_cm-1": 236, "symmetry": "B2 (∥ b)", "relative_intensity": 0, "raman_active": true, "kinetic_energy": "S 53%, Al 47%"}, {"frequency_cm-1": 256, "symmetry": "A2", "relative_intensity": null, "raman_active": true, "kinetic_energy": "S 83%, Al 17%"}, {"frequency_cm-1": 264, "symmetry": "A1 (∥ c)", "relative_intensity": 0, "raman_active": true, "kinetic_energy": "S 82%, Al 18%"}, {"frequency_cm-1": 319, "symmetry": "B1 (∥ a)", "relative_intensity": 0, "raman_active": true, "kinetic_energy": "S 80%, Al 20%"}, {"frequency_cm-1": 320, "symmetry": "B2 (∥ b)", "relative_intensity": 0, "raman_active": true, "kinetic_energy": "S 83%, Al 17%"}, {"frequency_cm-1": 347, "symmetry": "B1 (∥ a)", "relative_intensity": 0, "raman_active": true, "kinetic_energy": "S 90%"}, {"frequency_cm-1": 351, "symmetry": "A1 (∥ c)", "relative_intensity": 16, "raman_active": true, "kinetic_energy": "S 88%", "motion": "stretches Al–S"}, {"frequency_cm-1": 352, "symmetry": "B2 (∥ b)", "relative_intensity": 1, "raman_active": true, "kinetic_energy": "S 93%"}, {"frequency_cm-1": 356, "symmetry": "A2", "relative_intensity": null, "raman_active": true, "kinetic_energy": "S 90%", "motion": "stretches Al–S"}, {"frequency_cm-1": 392, "symmetry": "A2", "relative_intensity": null, "raman_active": true, "kinetic_energy": "S 57%, Al 43%", "motion": "stretches Al–S"}, {"frequency_cm-1": 392, "symmetry": "A1 (∥ c)", "relative_intensity": 88, "raman_active": true, "kinetic_energy": "S 57%, Al 43%", "motion": "stretches Al–S"}, {"frequency_cm-1": 398, "symmetry": "B2 (∥ b)", "relative_intensity": 7, "raman_active": true, "kinetic_energy": "Al 58%, S 42%", "motion": "stretches Al–S"}, {"frequency_cm-1": 399, "symmetry": "B1 (∥ a)", "relative_intensity": 2, "raman_active": true, "kinetic_energy": "S 50%, Al 50%", "motion": "stretches Al–S"}, {"frequency_cm-1": 413, "symmetry": "A2", "relative_intensity": null, "raman_active": true, "kinetic_energy": "S 51%, Al 49%", "motion": "stretches Al–S"}, {"frequency_cm-1": 416, "symmetry": "A1 (∥ c)", "relative_intensity": 31, "raman_active": true, "kinetic_energy": "Al 50%, S 50%", "motion": "stretches Al–S"}, {"frequency_cm-1": 417, "symmetry": "B1 (∥ a)", "relative_intensity": 7, "raman_active": true, "kinetic_energy": "Al 55%, S 45%", "motion": "stretches Al–S"}, {"frequency_cm-1": 420, "symmetry": "B1 (∥ a)", "relative_intensity": 42, "raman_active": true, "kinetic_energy": "Al 57%, S 43%", "motion": "stretches Al–S"}, {"frequency_cm-1": 424, "symmetry": "B2 (∥ b)", "relative_intensity": 100, "raman_active": true, "kinetic_energy": "Al 54%, S 46%", "motion": "stretches Al–S"}, {"frequency_cm-1": 428, "symmetry": "A2", "relative_intensity": null, "raman_active": true, "kinetic_energy": "Al 55%, S 45%", "motion": "stretches Al–S"}, {"frequency_cm-1": 432, "symmetry": "B2 (∥ b)", "relative_intensity": 28, "raman_active": true, "kinetic_energy": "Al 52%, S 48%", "motion": "stretches Al–S"}, {"frequency_cm-1": 439, "symmetry": "A1 (∥ c)", "relative_intensity": 2, "raman_active": true, "kinetic_energy": "Al 56%, S 44%", "motion": "stretches Al–S"}, {"frequency_cm-1": 450, "symmetry": "B1 (∥ a)", "relative_intensity": 40, "raman_active": true, "kinetic_energy": "Al 51%, S 49%", "motion": "stretches Al–S"}, {"frequency_cm-1": 451, "symmetry": "A2", "relative_intensity": null, "raman_active": true, "kinetic_energy": "Al 58%, S 42%", "motion": "stretches Al–S"}, {"frequency_cm-1": 453, "symmetry": "A1 (∥ c)", "relative_intensity": 70, "raman_active": true, "kinetic_energy": "Al 57%, S 43%", "motion": "stretches Al–S"}, {"frequency_cm-1": 455, "symmetry": "B2 (∥ b)", "relative_intensity": 2, "raman_active": true, "kinetic_energy": "Al 61%, S 39%", "motion": "stretches Al–S"}, {"frequency_cm-1": 472, "symmetry": "B1 (∥ a)", "relative_intensity": 48, "raman_active": true, "kinetic_energy": "Al 55%, S 45%", "motion": "stretches Al–S"}, {"frequency_cm-1": 472, "symmetry": "A1 (∥ c)", "relative_intensity": 1, "raman_active": true, "kinetic_energy": "Al 65%, S 35%", "motion": "stretches Al–S"}, {"frequency_cm-1": 475, "symmetry": "B2 (∥ b)", "relative_intensity": 65, "raman_active": true, "kinetic_energy": "Al 66%, S 34%", "motion": "stretches Al–S"}, {"frequency_cm-1": 493, "symmetry": "A2", "relative_intensity": null, "raman_active": true, "kinetic_energy": "Al 52%, S 48%", "motion": "stretches Al–S"}, {"frequency_cm-1": 497, "symmetry": "A2", "relative_intensity": null, "raman_active": true, "kinetic_energy": "Al 66%, S 34%", "motion": "stretches Al–S"}, {"frequency_cm-1": 506, "symmetry": "A1 (∥ c)", "relative_intensity": 1, "raman_active": true, "kinetic_energy": "Al 65%, S 35%", "motion": "stretches Al–S"}, {"frequency_cm-1": 514, "symmetry": "B1 (∥ a)", "relative_intensity": 82, "raman_active": true, "kinetic_energy": "Al 65%, S 35%", "motion": "stretches Al–S"}, {"frequency_cm-1": 554, "symmetry": "B2 (∥ b)", "relative_intensity": 0, "raman_active": true, "kinetic_energy": "Al 63%, S 37%", "motion": "stretches Al–S"}]}, "structure": {"cell": {"a": 14.908, "b": 6.253, "c": 5.924}, "sites": [["Ba", "2a", 0, 0.1566, 0], ["Al", "4b", 0.1194, 0.6711, 0.4009], ["Al", "4b", 0.2479, 0.1848, 0.4179], ["S", "2a", 0, 0.856, 0.5152], ["S", "4b", 0.1168, 0.3283, 0.5058], ["S", "4b", 0.1193, 0.6939, 0.0232], ["S", "4b", 0.2511, 0.1672, 0.0286]], "relaxed_in": "r²SCAN", "starting_structure": "a measured one from the Crystallography Open Database"}, "ground_state": {"method": "r²SCAN", "program": "dft", "energy_above_hull_meV_per_atom": 0, "magnetic_order": "none"}, "notes_on_the_results": {"notes": ["The second strongest line, at 392 cm⁻¹, is 88% as strong as the strongest, so a small error could make them change places.", "The Born charges, as means over directions and each element's atoms, are 2.95 for Ba, 2.54 for Al and −1.87 for S. A line's dipole needn't follow from the mean Born charges, since their principal values run from −2.54 to −1.16 for S."]}, "run_times": {"this_property": ["r²SCAN DFPT Γ-point phonons, permittivity and Born charges with their ground state (24 atoms, 18 k-points, further k-points of its own for the field's response): 72 s on 16 vCPUs (AMD EPYC).", "r²SCAN DFPT Γ-point phonons with their ground state (24 atoms, 72 k-points): 2.1 min on 16 vCPUs (AMD EPYC).", "Together these used 52 vCPU-minutes."]}}